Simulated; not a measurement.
{"formula": "Sr2LaGaO5", "space_group": "Fmmm", "property": "point defect", "of": {"defect": "Sm on La's site"}, "method": {"name": "r²SCAN supercell at one k-point, searched from several starting structures in PBEsol, corrected for its size, and set against HSE06's band edges, with the 4f electrons of Sm held in the core, as many as Sm³⁺ has", "program": "VASP 6.6.1, with our DFT code for the band edges and the permittivity, and pydefect 0.10.1 for the correction", "known_error": "This sort of defect wasn't checked systematically, but donors' levels deeper than 0.1 eV were 0.4 eV from measured ones on average, and anion vacancies' 0.6 eV; any level at which the 4f shell of Sm gains or loses an electron is missing, and so is any charge that needs one; formation energies were 0.5 eV off for Schottky and Frenkel pairs, nearly all in halides, and a like calculation of neutral oxygen vacancies was 0.8 eV off."}, "notes": ["Charges from +2 to −2 were calculated, in a supercell of 72 atoms whose images lie 9.7 Å apart. There, at one mean-value k-point, away from Γ, VASP relaxed 18 defect structures with PBEsol, and then, with r²SCAN, the best at each charge that the defect held. A relaxation stops, often at its first step in the second functional, once it is predicted to gain under 4 meV more in the first or 8 meV in the second, and that gain is counted. One that runs out of steps may have up to 50 meV left. The size correction (after Kumagai and Oba) uses a static permittivity of 36 to 53 by axis.", "An electron that might trap itself beside it wasn't sought. This Sm has no valence electron left to give once the defect's charge is 0, so at +2 the further holes are on the host's atoms. Only the nearest neighbours are listed, so longer bonds may be left out.", "The remaining notes are on the crystal's structure and ground state.", "The gap in r²SCAN is typically 20 to 30% too narrow, by our tests."], "caution": "Some of these results are doubtful; see the notes after them.", "structure": {"cell": {"a": 9.583, "b": 9.702, "c": 11.353}, "sites": [["Sr", "8f", 0.25, 0.25, 0.25], ["Sr", "8g", 0.1734, 0, 0], ["La", "8h", 0, 0.3208, 0], ["Ga", "8i", 0, 0, 0.2486], ["O", "8e", 0.25, 0.25, 0], ["O", "16m", 0, 0.1474, 0.1463], ["O", "16n", 0.1429, 0, 0.356]], "relaxed_in": "r²SCAN", "starting_structure": "a calculated one from the Materials Project"}, "values": {"stable_charges": null, "transition_levels": null, "formation_energy_with_fermi_level_at_valence_band_top_eV": null, "formation_energy_with_fermi_level_in_mid_gap_eV": null}, "ground_state": {"method": "r²SCAN", "program": "our DFT code", "energy_above_hull_meV_per_atom": 4, "magnetic_order": "none"}, "notes_on_the_results": {"notes": ["The band edges are HSE06's, by our DFT code, 5.0 eV apart. Aligned by the mean electrostatic potential, HSE06's valence-band top lies 0.73 eV below r²SCAN's, and its conduction-band bottom 0.28 eV above r²SCAN's, whose gap is 3.98 eV with the supercell's settings. Unless it is said below, a deep level stays put while those edges move, so its depth changes by that edge's shift.", "The defect's levels aren't settled, since at a charge of −2 the whole cell rearranged. Started from the same rearrangement, the perfect supercell gains nothing that matters in PBEsol, so the rearrangement is the defect's own, and reaches too far for this cell.", "The study goes on without counting those runs of the defect, so none of the numbers below is settled. As the Fermi level rises through the gap, the defect's charge goes from +2 to +1, then 0, then −2. (+2/+1) isn't settled: it comes out 0.05 eV above the valence-band top and 4.94 eV below the conduction-band bottom, but would move towards the trapped hole's level by as much as that one is too deep. The crossing (+2/0) doesn't depend on that, and lies 0.41 eV above the valence-band top. (+1/0) lies 0.76 eV above the valence-band top and 4.23 eV below the conduction-band bottom: its hole traps itself on a single O (one with 1 La, 1 Sm and 4 Sr neighbours). That comes from the closed shell's own orbital, counted from the band edge, which avoids the self-interaction that spreads such a carrier. This level moves with that edge, so HSE06's shift is no part of its depth. This study doesn't try the perfect crystal, which may trap a hole as deeply by itself. (0/−2) lies 4.29 eV above the valence-band top and 0.70 eV below the conduction-band bottom. It takes more than one electron at once (negative U), and there the charge −1 lies 0.31 eV higher.", "At a charge of 0, it has 7 O at 2.28 to 2.73 Å, where La had 8 O at 2.36 to 2.75 Å (of which 1 O is now 3.19 Å away). At a charge of +2, it has 7 O at 2.27 to 2.48 Å, where La had 8 O at 2.36 to 2.75 Å (of which 1 O is now 3.37 Å away), and lies 0.4 Å off the site, and one O atom has moved 1.7 Å off its site, and two O have formed a bond of 1.50 Å. At a charge of −2, it has 8 O at 2.27 to 2.76 Å, where La had 8 O at 2.36 to 2.75 Å, and 2 O atoms have moved 0.7 Å towards the defect's site. At a charge of +1 the defect has the trapped hole. 78% of its orbital is on one O. The O's bond to Sm, of 2.37 Å, lengthens by 0.12 Å, its 4 bonds to Sr, of 2.54 to 2.95 Å, lengthen by between 0.02 and 0.27 Å, and its bond to La, of 2.65 Å, lengthens by 0.12 Å.", "Formation energy, not settled: 0.18 eV with the Fermi level in mid-gap (−0.63 eV at the valence-band top and −1.22 eV at the conduction-band bottom), under the conditions of growth that favour the defect most, with chemical potentials, counted from the elements at 0 K, of −7.67 eV for Sm and −7.61 eV for La, in equilibrium with solid SrO from the Materials Project, solid SrLaGaO₄ from the Materials Project, solid Sm₂O₃ from the Materials Project and solid Sr₄Ga₂O₇ (structure by analogy). Where the energy is below zero, the defect would form until it had moved the Fermi level. These energies put the crystal 4 meV per atom above its competing phases of other formulas, which is within the functional's error, so it is taken as level with them, which narrows the chemical potentials' range or fixes them.", "At a charge of −2 the defect can capture a hole from the valence-band top, which frees 3.98 eV. Its luminescence isn't settled, since its levels aren't, so these numbers are only for information. The atoms then move, by 4.1 amu^½ Å in mass-weighted distance, and give 1.39 eV to phonons, so the emission peaks at 2.59 eV. Of that relaxation, 0.37 eV is the correction for the cell's size, mostly for the ions' polarisation beyond it. The motion and its forces are only those within the cell. By the forces that set off that motion, the phonons' mean energy is 51 meV, and so the Huang–Rhys factor is 27. That makes the band 0.63 eV wide at half its height in the cold, and 0.72 eV at 300 K. The two states' parabolas cross 1.2 eV up, which is the classical barrier to capture without light. Any error in HSE06's gap passes into these energies. This capture is at the level (−1/−2), 3.98 eV above the valence-band top and 1.01 eV below the conduction-band bottom. That isn't among the levels above, since the state at a charge of −1 misses being stable by 0.31 eV where it comes nearest. In that state, with one unpaired electron and 82% of the atoms' spin on one Ga, one La and three O, it has 8 O at 2.31 to 2.77 Å, where La had 8 O at 2.36 to 2.75 Å.", "At a charge of −2 at least one starting structure didn't settle, or rearranged the whole cell, and is left out. The 4f electrons of Sm are held in the core, so any band edge, level or trapping that they would bring is left out. Much of the conduction-band bottom lies on La, whose 4f levels r²SCAN misplaces, so the defect's levels are less sure than usual.", "These further numbers aren't settled. Another state at a charge of −2 isn't counted, since the whole cell rearranged. If it is counted, then by r²SCAN's own states, at +2, 0, −1 and −2, without the trapped one, (0/−2) lies 0.80 eV below the conduction-band bottom."]}, "run_times": {"this_property": ["Our DFT code, r²SCAN single point (18 atoms, 32 k-points): 14 s on 4 vCPUs (Intel Xeon).", "Our DFT code, HSE06 single point with band energies (18 atoms, 3×3×3 k-mesh, bands at 2 k-points): 72 s on 16 vCPUs (Intel Xeon).", "Our DFT code, r²SCAN single point with band energies (18 atoms, 75 k-points, bands at 4 k-points): 26 s on 4 vCPUs (Intel Xeon).", "Our DFT code, r²SCAN DFPT Γ-point phonons, permittivity and Born charges with their ground state (18 atoms, 32 k-points, further k-points of its own for the field's response): 35 s on 16 vCPUs (AMD EPYC).", "pydefect, finite-size charge corrections, 27 runs: 2 to 5 s each on 4 vCPUs (Intel Xeon), summing to 72 s.", "Its runs, timed or not, include those on the perfect crystal, and any on an element, but not those behind its hull of competing phases."]}}